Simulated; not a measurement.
{"formula": "CoO", "space_group": "R-3m", "property": "a first look at the phonon spectrum and its stability", "method": {"name": "harmonic phonons in a learned potential, starting from the crystal as relaxed in r²SCAN+U (U = 2.3 eV on Co)", "program": "the learned potential PET-OMat", "settings": {"potential": "PET-OMat"}, "run_in": "PET-OMat", "by_quantity": ["standard entropy: PET-OMat, harmonic, on a structure that the potential relaxed and DFT didn't, at 298 K", "heat capacity: PET-OMat, harmonic, at constant volume, on a structure that the potential relaxed and DFT didn't, at 298 K", "highest phonon at Γ without LO–TO splitting: PET-OMat, harmonic, on a structure that the potential relaxed and DFT didn't"], "in_general": "The potential, and not DFT, relaxes the crystal. Force constants come from moving each atom in a supercell. A potential has no electric fields or spins, so the LO–TO splitting is missing. In PET-MAD, 14 of 217 non-magnetic crystals known at room temperature have imaginary modes, and nine in ten of the stable ones' entropies lie within 8% of measured ones (CRC Handbook; Robie and Hemingway, 1995). The potential gives the forces, and no DFT is run. Our own scripts relax the crystal, and find the force constants and frequencies at the calculated wavevectors. phonopy interpolates, and the scripts sum over its modes."}, "notes": ["Dispersion: every mode's frequency in cm⁻¹ along three lines from Γ, in the reciprocal axes of the conventional cell, up to the wave that doubles the primitive cell. A point with * is interpolated."], "structure": {"cell": {"a": 3.025, "c": 7.321}, "sites": [["Co", "3a", 0, 0, 0], ["O", "3b", 0, 0, 0.5]], "relaxed_in": "r²SCAN+U (U = 2.3 eV on Co)", "starting_structure": "a measured one from the Crystallography Open Database"}, "values": {"has_no_imaginary_phonon_by_a_learned_potential": true, "lowest_optical_phonon_at_Γ_(negative_if_imaginary)_by_a_learned_potential_in_cm⁻¹": 281, "highest_phonon_at_Γ_without_the_LO_shift_by_a_learned_potential_in_cm⁻¹": 281, "lowest_phonon_among_the_waves_that_double_the_cell_(negative_if_imaginary)_by_a_learned_potential_in_cm⁻¹": 150, "most_imaginary_phonon_(negative_or_0_if_there_is_none)_by_a_learned_potential_in_cm⁻¹": 0, "top_of_the_phonon_spectrum_by_a_learned_potential_in_cm⁻¹": 531, "mean_phonon_frequency_by_a_learned_potential_in_cm⁻¹": 272, "ratio_of_the_lowest_phonon_gap's_upper_edge_to_its_lower_(1_if_there_is_no_gap)_by_a_learned_potential": 1, "zero-point_energy_by_a_learned_potential_in_meV_per_atom": 50.5, "vibrational_entropy_at_298_K_by_a_learned_potential_in_J/(K·mol_of_atoms)": 22.6, "harmonic_heat_capacity_at_298_K_by_a_learned_potential_in_J/(K·mol_of_atoms)": 21.3}, "notes_on_the_results": {"notes": ["Harmonic phonons in the learned potential PET-OMat, which learned PBE, from moving each atom in a supercell at least 14 Å across. The potential itself relaxed the crystal, to 9.87 Å³ per atom and space group Fm-3m, and every value here is for that structure, which DFT didn't relax. The potential has no electric fields, so a polar insulator's LO–TO splitting is missing, and the top of its spectrum may be too low. PET-OMat learned the oxides and fluorides of Co with a Hubbard U. PET-OMat takes no spins as input, and learned mostly from parallel ones.", "Structure as PET-OMat, and not DFT, relaxed it: {\"group\": \"Fm-3m\", \"cell\": {\"a\": 4.291}, \"sites\": [[\"Co\", \"4a\", 0, 0, 0], [\"O\", \"4b\", 0.5, 0.5, 0.5]]} Neighbours: Co has 6 O at 2.15 Å [CoO₆ octahedron]. O has 6 Co at 2.15 Å. The shortest Co–Co distance is 3.03 Å.", "Stability: no mode is imaginary at the wavevectors that were calculated, and the interpolation finds none between them, though it can miss a weak instability to a uniform strain.", "At Γ the optical modes are at 281 (×3) cm⁻¹. The whole spectrum's top is 531 cm⁻¹.", "On the zone's boundary, where a wave doubles the cell, the lowest mode at each point is 150 cm⁻¹ at X and 162 cm⁻¹ at L. The softest has 91% of its kinetic energy on Co, and moves the atoms mostly across the wavevector. Co moves furthest.", "The spectrum has no gap wider than 6 cm⁻¹.", "The mean frequency is 272 cm⁻¹. By element it is 190 for Co and 353 for O. At 298 K the root-mean-square displacement along one axis is 0.071 Å for Co and 0.079 Å for O.", "The zero-point energy is 50.5 meV per atom, and the vibrational free energy, with it, is 20 meV per atom at 298 K, −78 at 600 K and −266 at 1000 K. At 298 K the entropy is 22.6 and the heat capacity at constant volume 21.3 J/(K·mol of atoms), which is 86% of 3R. These leave out anharmonicity, thermal expansion and any part of the electrons or spins.", "Along (ζ, 0, 0), ζ = 0: 0 (×3), 281 (×3); ζ = 1/4*: 74 (×2), 114, 300 (×2), 436; ζ = 1/2: 113 (×2), 210, 314 (×2), 479; ζ = 3/4*: 140 (×2), 234, 338 (×2), 444; ζ = 1: 150 (×2), 224, 351 (×2), 431.", "Along (ζ, ζ, 0), ζ = 0: as above; ζ = 1/4: 88, 92, 162, 261, 299, 517; ζ = 1/2: 158, 163, 250, 254, 350, 475; ζ = 3/4: 154, 208, 209, 319, 408, 418; ζ = 1: 150 (×2), 224, 351 (×2), 431.", "Along (ζ, ζ, ζ), ζ = 0: as above; ζ = 1/8*: 61 (×2), 104, 282 (×2), 436; ζ = 1/4*: 110 (×2), 191, 273 (×2), 531; ζ = 3/8*: 146 (×2), 254 (×2), 275, 502; ζ = 1/2: 162 (×2), 245 (×2), 300, 501."]}, "run_times": {"this_calculation": ["The learned potential PET-OMat, relaxation, and finite-displacement phonons in a supercell (256 atoms, 12 displacements): 13 s on 4 vCPUs (AMD EPYC).", "phonopy, phonon spectrum and thermal properties from given force constants (2 atoms): 2 s on 4 vCPUs (AMD EPYC).", "phonopy, phonon dispersion from given force constants (2 atoms): 2 s on 4 vCPUs (AMD EPYC).", "Together these used 68 vCPU-seconds."]}}